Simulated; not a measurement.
{"formula": "Na2In2SiS6", "space_group": "Cc", "property": "relaxed structure and ground state", "method": {"name": "r²SCAN", "program": "ABINIT 10.8.3", "in_general": "The crystal is relaxed with density functional theory in ABINIT, a plane-wave PAW code, using r²SCAN, a meta-GGA functional, with spin. DFT starts from a learned potential's guess (PET-MAD or PET-OMat) where that lies near the starting structure, and from the starting structure too where the guess goes far. A few collinear magnetic orders are tried wherever a moment survives, and the relaxation keeps the starting symmetry unless such an order lowers it. All this is at 0 K, for perfectly ordered crystals, without zero-point energy, spin–orbit coupling, a Hubbard U or long-range dispersion forces. ABINIT's PAW files are the JTH set, which was made with PBE."}, "values": {"volume_Å3_per_atom": 25.32, "density_g_per_cm3": 2.96, "formation_energy_eV_per_atom": -1.032, "band_gap_eV": 2.84, "least_direct_gap_eV": 2.84, "magnetic_order": "none"}, "structure": {"cell": {"a": 11.999, "b": 7.927, "c": 12.331, "beta": 108.19}, "sites": [["Na", "4a", 0, 0.0708, 0], ["Na", "4a", 0.2191, 0.2889, 0.6823], ["In", "4a", 0.0443, 0.4114, 0.3174], ["In", "4a", 0.3612, 0.051, 0.0156], ["Si", "4a", 0.299, 0.2178, 0.259], ["S", "4a", 0.024, 0.2799, 0.4898], ["S", "4a", 0.2241, 0.009, 0.3191], ["S", "4a", 0.2253, 0.2345, 0.0792], ["S", "4a", 0.2572, 0.4431, 0.335], ["S", "4a", 0.4214, 0.2045, 0.6336], ["S", "4a", 0.4855, 0.2173, 0.3086]], "relaxed_in": "r²SCAN", "starting_structure": "a measured one from the Crystallography Open Database", "before_relaxation": {"space_group": "Cc", "cell": {"a": 11.983, "b": 7.786, "c": 12.126, "beta": 108.15}, "sites": [["Na", "4a", 0, 0.0696, 0], ["Na", "4a", 0.2175, 0.3169, 0.661], ["In", "4a", 0.0348, 0.4168, 0.3085], ["In", "4a", 0.3516, 0.0585, 0.0054], ["Si", "4a", 0.2909, 0.22, 0.2539], ["S", "4a", 0.0159, 0.2791, 0.4813], ["S", "4a", 0.216, 0.0031, 0.3085], ["S", "4a", 0.2194, 0.2454, 0.0715], ["S", "4a", 0.2478, 0.4441, 0.3333], ["S", "4a", 0.4147, 0.1982, 0.623], ["S", "4a", 0.4765, 0.2237, 0.3024]]}}, "measured": ["Measured at an unlisted temperature: a = 11.983 Å, b = 7.786 Å, c = 12.126 Å and β = 108.15° (Yohannan and Vidyasagar, Journal of Solid State Chemistry, 2016; COD 1561502). The relaxed volume is 3.6% larger. In the measured cell, the relaxed fractional coordinates put every atom within 0.29 Å of its measured place."], "notes_on_the_results": {"notes": ["Relaxed Na₂In₂SiS₆: space group Cc, 22 atoms in the primitive cell, 25.32 Å³ per atom, 2.96 g/cm³", "Neighbours: Na1 has 5 S at 2.78 to 2.99 Å [distorted NaS₅ trigonal bipyramid]. Na2 has 5 S (4 at 2.76 to 2.89 and 1 at 3.61 Å) [1 more S at 3.99 Å]. In1 and In2 have 4 S at 2.45 to 2.52 Å [InS₄ tetrahedron, angles 97 to 117°]. Si has 4 S (2 at 2.12, 1 at 2.13 and 1 at 2.15 Å) [SiS₄ tetrahedron, angles 104 to 115°]. S1 and S5 have 2 In at 2.45 to 2.47 Å (100 to 103° apart) and 2 Na at 2.76 to 2.80 Å. S2 and S3 have 1 Si at 2.12 Å, 1 In at 2.49 to 2.51 Å (Si–S–In 101 to 105°) and 1 Na at 2.88 to 2.89 Å. S4 has 1 Si at 2.15 Å, 1 In at 2.51 Å and 2 Na at 2.78 and 2.99 Å. S6 has 1 Si at 2.13 Å, 1 In at 2.52 Å (Si–S–In 106°) and 2 Na at 2.86 and 3.61 Å. The shortest In–Si distance is 3.57 Å, Na–Si 3.60 Å, In–In 3.77 Å and Na–In 3.87 Å.", "DFT ends in this structure both from the starting structure and from a learned potential's guess.", "Formation energy: −1.032 eV per atom, from bcc Na (space group Im-3m), fcc In (space group Fm-3m), Si (space group Fd-3m) and orthorhombic S₈ (space group Fddd).", "Magnetism: no moments survive from a start with parallel spins.", "Band gap (r²SCAN): 2.84 eV, direct, at Γ."]}, "run_times": {"this_calculation": ["The learned potential PET-MAD, first guess at the structure, which DFT may not use (22 atoms): 13 s on 4 vCPUs (AMD EPYC).", "ABINIT, r²SCAN single point, 3 runs (22 atoms): from 8.2 min (15 k-points, spin-polarised, light settings) to 13 min (48 k-points) on 16 vCPUs (AMD EPYC), summing to 32 min.", "The learned potential PET-OMat, finite-difference Hessian to precondition DFT's relaxation, 2 runs (22 atoms): 13 to 16 s each on 4 vCPUs (AMD EPYC).", "ABINIT, r²SCAN relaxation, 2 runs (22 atoms): 21 min (15 k-points, 3 steps) and 27 min (9 k-points, 5 steps) on 16 vCPUs (AMD EPYC).", "ABINIT, r²SCAN single point with band energies (22 atoms, 24 k-points, bands at 55 k-points): 24 min on 16 vCPUs (AMD EPYC).", "Together these used 28 vCPU-hours."]}}